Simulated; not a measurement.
{"formula": "Sc4FeGa3", "space_group": "P4/mmm", "property": "magnetic ground state among collinear orders", "method": {"name": "r²SCAN", "program": "dft", "known_error": "On metals of V to Ni other than oxides and halides in our tests, it told rightly whether a magnet has a net moment or is an antiferromagnet in 82 of 96, made strong magnets' net moments 14% too large on average, and gave moments to 13 of 22 that have no magnetic order. Its competing phases and elements may have used any of our builds. Put on one zero, their energies agreed within 0.13 meV per atom in nine of ten, but about one magnetic run in fifty ended in another state."}, "notes": ["The moments are spins alone, and a site's is that within a sphere whose radius is about 0.4 of its atom's shortest bond.", "A label such as Sc1 counts that element's sites, in the structure's order.", "Moments that are too large can reverse the polarisation's sign, as they do in iron.", "r²SCAN puts the magnetic metals Cr, Fe and Co too low in energy beside many of their compounds, so one that has been made can seem unstable, most of all where that element is among its competing phases.", "In our tests r²SCAN made most magnetic metals' net moments too large, a few by over half. A weak moment can be several times too large, and even a large one may not be real."], "caution": "Some of these results are doubtful; see the notes after them.", "structure": {"cell": {"a": 3.282, "c": 13.459}, "sites": [["Sc", "2g", 0, 0, 0.1128], ["Sc", "2g", 0, 0, 0.37], ["Fe", "1c", 0.5, 0.5, 0], ["Ga", "1d", 0.5, 0.5, 0.5], ["Ga", "2h", 0.5, 0.5, 0.239]], "relaxed_in": "r²SCAN", "starting_structure": "a calculated one from the Alexandria database"}, "values": {"magnetic_order": "ferromagnetic", "kind_of_order_is_decided_in_this_method": false, "net_moment_μB_per_formula_unit": 0.98, "magnetisation_T": 0.079, "site_moments_μB": {"Sc1": -0.31, "Sc2": -0.03, "Fe": 2.28}, "spin_polarisation_at_fermi_level_percent": -14, "list_of_orders": [{"order": "parallel spins", "energy_meV_per_magnetic_atom": 0}, {"order": "spins opposed in none of the Fe–Fe pairs at 3.28 Å, none at 4.64 Å and all at 13.46 Å", "energy_meV_per_magnetic_atom": 2.1}, {"order": "spins opposed in 1/4 of the Fe–Fe pairs at 3.28 Å, half at 4.64 Å and none at 13.46 Å", "energy_meV_per_magnetic_atom": 94}, {"order": "spins opposed in half of the Fe–Fe pairs at 3.28 Å, half at 4.64 Å and none at 13.46 Å (1.2 μB on Fe)", "energy_meV_per_magnetic_atom": 114}, {"order": "spins opposed in all of the Fe–Fe pairs at 3.28 Å, none at 4.64 Å and none at 13.46 Å (1.1 μB on Fe)", "energy_meV_per_magnetic_atom": 137}]}, "ground_state": {"method": "r²SCAN", "program": "dft", "energy_above_hull_meV_per_atom": 77}, "notes_on_the_results": {"notes": ["By their coarse meshes of k-points, the list's energies can be several meV off.", "The polarisation is averaged over about 0.1 eV, and is negative since it favours the minority spin.", "The magnetic order is undecided, since the lowest states are too close to rank with confidence. One of them has opposed spins and no net moment, and the values are for another. The opposed moments on Sc are too small to count in the order's name, and over 0.5 μB they would make it ferrimagnetic.", "This is the lowest state found from 14 collinear starts. The list's distances and energies, per Fe, are from rougher runs with fewer k-points, on the structure relaxed from parallel spins. With the two compared states relaxed and with the full k-points, the best other state lies 0.3 meV per Fe higher. The list leaves out further states, from +124 up."]}}